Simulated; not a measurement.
{"series": "insertion in a surface bond, as the reaction changes (crystal: Si; face: (111); cover of the other sites: Cl; at a surface Si atom)", "what_changes": "the reaction", "about": "These values are gathered from the members' own records, and the series may have further members that aren't given here. A pair of members is compared in the methods that have both. The methods disagree on it if two put it in opposite orders, each by more than any stated margin, and it's otherwise too close to tell if one is within that margin. Signs are counted likewise. A percentage is null where the mean size is within the margin. Agreement between methods doesn't show that they're right.", "quantities": [{"quantity": "the adsorption energy, in eV", "methods_and_checks": ["Plane-wave PAW DFT on slabs in VASP 6.6.1, with no zero-point terms. A learned potential proposed the structures, r²SCAN+rVV10 converged them, and any other method is a single point on those. This sort of step hasn't been checked against measurements. Where 17 of our saddles' energies from the gas were set against experiments, mostly for small molecules on silicon and metals, r²SCAN+rVV10 was off by 0.38 eV on average (70% of their mean size), and too low in 16. On the same structures the error was 0.30 eV (55%) in rev-vdW-DF2, 0.28 eV (51%) in RPBE. These checks, and any counts of repeated searches, are from calculations in our DFT code, another code. On our DFT code's structures for 81 cases, VASP's barriers and energies differed from that code's by a mean 0.016 eV in r²SCAN+rVV10 (1.4% of their mean size), by 0.009 eV or less in HSE06-D3(BJ) and RPBE (under 1%), and by 0.031 eV in rev-vdW-DF2 (3%). In the 38 quickest of 64 cases that were repeated whole, r²SCAN+rVV10's values differed by a median 0.013 eV (1%). But three of those searches ended with another path or site, and had values up to fourfold, or 1.5 eV, apart. RPBE has no dispersion term, so can put a state that dispersion binds, as it does a large adsorbed molecule, far too high. The methods' agreement is therefore also counted without it. A value “on a cluster” is a hybrid's on the slab, corrected to the named method on a cluster that is cut from it, and so isn't independent of that hybrid's."], "members": [{"member": "GeCl₂(g) + Cl* → GeCl₃*", "r²SCAN+rVV10": -0.32, "CCSD(T) on a cluster": -0.36, "HSE06-D3(BJ)": -0.39, "rev-vdW-DF2": -0.3, "RPBE": 0.14, "ωB97M-V on a cluster": -0.37}, {"member": "GeH₂(g) + Cl* → GeH₂Cl*", "note": "Its own record lists a doubt.", "r²SCAN+rVV10": -0.34, "HSE06-D3(BJ)": -0.36, "rev-vdW-DF2": -0.33, "RPBE": 0.06, "ωB97M-V on a cluster": -0.29}], "agreement": {"margin": 0.03, "all methods but CCSD(T) on a cluster and RPBE and ωB97M-V on a cluster": {"on_each_member's_sign": {"agree": 2, "disagree": 0}, "on_each_pair's_order": {"agree": 0, "disagree": 0, "too_close_to_tell": 1}}, "all methods": {"on_each_member's_sign": {"agree": 0, "disagree": 2}, "on_each_pair's_order": {"agree": 0, "disagree": 1}}, "HSE06-D3(BJ) against r²SCAN+rVV10": {"on_each_member's_sign": {"agree": 2, "disagree": 0}, "on_each_pair's_order": {"agree": 0, "disagree": 0, "too_close_to_tell": 1}, "mean_difference": -0.045, "mean_absolute_difference_as_percent_of_the_mean_size": 13.6, "mean_absolute_difference_in_changes_between_members_as_percent_of_their_mean_size": null}, "rev-vdW-DF2 against r²SCAN+rVV10": {"on_each_member's_sign": {"agree": 2, "disagree": 0}, "on_each_pair's_order": {"agree": 0, "disagree": 0, "too_close_to_tell": 1}, "mean_difference": 0.015, "mean_absolute_difference_as_percent_of_the_mean_size": 4.5, "mean_absolute_difference_in_changes_between_members_as_percent_of_their_mean_size": null}, "RPBE against r²SCAN+rVV10": {"on_each_member's_sign": {"agree": 0, "disagree": 2}, "on_each_pair's_order": {"agree": 0, "disagree": 0, "too_close_to_tell": 1}, "mean_difference": 0.43, "mean_absolute_difference_as_percent_of_the_mean_size": 130.3, "mean_absolute_difference_in_changes_between_members_as_percent_of_their_mean_size": null}, "ωB97M-V on a cluster against r²SCAN+rVV10": {"on_each_member's_sign": {"agree": 2, "disagree": 0}, "on_each_pair's_order": {"agree": 0, "disagree": 0, "too_close_to_tell": 1}, "mean_difference": 0.0, "mean_absolute_difference_as_percent_of_the_mean_size": 15.2, "mean_absolute_difference_in_changes_between_members_as_percent_of_their_mean_size": null}}}, {"quantity": "the reaction energy, in eV", "methods_and_checks": ["Plane-wave PAW DFT on slabs in VASP 6.6.1, with no zero-point terms. A learned potential proposed the structures, r²SCAN+rVV10 converged them, and any other method is a single point on those. This sort of step hasn't been checked against measurements. Where 17 of our saddles' energies from the gas were set against experiments, mostly for small molecules on silicon and metals, r²SCAN+rVV10 was off by 0.38 eV on average (70% of their mean size), and too low in 16. On the same structures the error was 0.30 eV (55%) in rev-vdW-DF2, 0.28 eV (51%) in RPBE. These checks, and any counts of repeated searches, are from calculations in our DFT code, another code. On our DFT code's structures for 81 cases, VASP's barriers and energies differed from that code's by a mean 0.016 eV in r²SCAN+rVV10 (1.4% of their mean size), by 0.009 eV or less in HSE06-D3(BJ) and RPBE (under 1%), and by 0.031 eV in rev-vdW-DF2 (3%). In the 38 quickest of 64 cases that were repeated whole, r²SCAN+rVV10's values differed by a median 0.013 eV (1%). But three of those searches ended with another path or site, and had values up to fourfold, or 1.5 eV, apart. RPBE has no dispersion term, so can put a state that dispersion binds, as it does a large adsorbed molecule, far too high. The methods' agreement is therefore also counted without it. A value “on a cluster” is a hybrid's on the slab, corrected to the named method on a cluster that is cut from it, and so isn't independent of that hybrid's."], "members": [{"member": "GeCl₂(g) + Cl* → GeCl₃*", "r²SCAN+rVV10": 0.39, "CCSD(T) on a cluster": 0.44, "HSE06-D3(BJ)": 0.3, "rev-vdW-DF2": 0.58, "RPBE": 1.45, "ωB97M-V on a cluster": 0.58}, {"member": "GeH₂(g) + Cl* → GeH₂Cl*", "note": "Its own record lists a doubt.", "r²SCAN+rVV10": -1.84, "HSE06-D3(BJ)": -1.88, "rev-vdW-DF2": -1.61, "RPBE": -1.07, "ωB97M-V on a cluster": -1.58}], "agreement": {"margin": 0.03, "all methods but CCSD(T) on a cluster and RPBE and ωB97M-V on a cluster": {"on_each_member's_sign": {"agree": 2, "disagree": 0}, "on_each_pair's_order": {"agree": 1, "disagree": 0}}, "all methods": {"on_each_member's_sign": {"agree": 2, "disagree": 0}, "on_each_pair's_order": {"agree": 1, "disagree": 0}}, "HSE06-D3(BJ) against r²SCAN+rVV10": {"on_each_member's_sign": {"agree": 2, "disagree": 0}, "on_each_pair's_order": {"agree": 1, "disagree": 0}, "mean_difference": -0.065, "mean_absolute_difference_as_percent_of_the_mean_size": 5.8, "mean_absolute_difference_in_changes_between_members_as_percent_of_their_mean_size": 2.2}, "rev-vdW-DF2 against r²SCAN+rVV10": {"on_each_member's_sign": {"agree": 2, "disagree": 0}, "on_each_pair's_order": {"agree": 1, "disagree": 0}, "mean_difference": 0.21, "mean_absolute_difference_as_percent_of_the_mean_size": 18.8, "mean_absolute_difference_in_changes_between_members_as_percent_of_their_mean_size": 1.8}, "RPBE against r²SCAN+rVV10": {"on_each_member's_sign": {"agree": 2, "disagree": 0}, "on_each_pair's_order": {"agree": 1, "disagree": 0}, "mean_difference": 0.915, "mean_absolute_difference_as_percent_of_the_mean_size": 82.1, "mean_absolute_difference_in_changes_between_members_as_percent_of_their_mean_size": 13.0}, "ωB97M-V on a cluster against r²SCAN+rVV10": {"on_each_member's_sign": {"agree": 2, "disagree": 0}, "on_each_pair's_order": {"agree": 1, "disagree": 0}, "mean_difference": 0.225, "mean_absolute_difference_as_percent_of_the_mean_size": 20.2, "mean_absolute_difference_in_changes_between_members_as_percent_of_their_mean_size": 3.1}}}]}